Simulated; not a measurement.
{"material": "Ti5Si3", "structure_type": "Mn5Si3 type", "space_group": "P6_3/mcm (193)", "method": "Plane-wave PAW DFT, on a perfect, fully ordered crystal. r²SCAN, PBEsol and RPBE each relaxed it at 0 K within its space group, and searched its primitive cell for a lower electronic or magnetic state. Each keeps its own lattice. The main method is r²SCAN, whose lattice and moments any further method takes, with no such search. Spin–orbit coupling is left out unless it's named. Each film or square line is a flawless single crystal at 295 K, with the bulk's bands, and with walls that are assumed to scatter every electron diffusely. Grain boundaries, liners, surface states and confinement are left out, so the narrowest widths only show that model's limit. It's solved in the relaxation-time approximation, in which each state takes the transport time of the nearest patch of the Fermi surface in the bulk's full Boltzmann solution for scattering by phonons. A mean is over 192 evenly spread orientations, as for long grains in series.", "lab_check": "This model passed its lab check on elemental metals' films. With diffuse faces the main method differed from 16 measured rises in resistivity of thin single-crystal films, of 6 elemental metals and nearly all from one laboratory, by 39% on average (12 too low), where our limit for passing is 50%, and gave about half of the one magnet's. It differed from 12 less certain values by a factor of 1.5 on average. An earlier study of this model missed a stricter limit on more films. Lines are unchecked. No compound has a firm check.", "conventional_cell_by_method": {"r²SCAN": {"a_A": 7.4441, "c_A": 5.1117}, "PBEsol": {"a_A": 7.4025, "c_A": 5.0698}, "RPBE": {"a_A": 7.5177, "c_A": 5.1745}}, "primitive_cell_in_r²SCAN": {"vectors_A": [[7.4441, 0.0, 0.0], [-3.7221, 6.4468, 0.0], [0.0, 0.0, 5.1117]], "fractional_sites": [["Ti", 0.3333, 0.6667, 0.5], ["Ti", 0.6667, 0.3333, 0.0], ["Ti", 0.6667, 0.3333, 0.5], ["Ti", 0.3333, 0.6667, 0.0], ["Ti", 0.2505, 0.0, 0.75], ["Ti", 0.2505, 0.2505, 0.25], ["Ti", 0.0, 0.7495, 0.25], ["Ti", 0.0, 0.2505, 0.75], ["Ti", 0.7495, 0.7495, 0.75], ["Ti", 0.7495, 0.0, 0.25], ["Si", 0.6081, 0.0, 0.75], ["Si", 0.6081, 0.6081, 0.25], ["Si", 0.0, 0.3919, 0.25], ["Si", 0.0, 0.6081, 0.75], ["Si", 0.3919, 0.3919, 0.75], ["Si", 0.3919, 0.0, 0.25]]}, "largest_difference_from_a_fuller_solution_on_the_Cartesian_axes_at_5_to_20_nm_percent": {"r²SCAN": 0.5, "PBEsol": 0.6, "RPBE": 0.5}, "widths_nm": [2, 3, 4, 5, 7, 10, 15, 20, 30, 50], "mean_resistivity_uohm_cm": {"r²SCAN": {"bulk": 50.6, "film": [107.0, 88.8, 79.3, 73.5, 66.7, 61.5, 57.6, 55.7, 53.9, 52.5], "line": [168.0, 128.0, 108.0, 96.3, 82.5, 72.3, 64.5, 60.8, 57.2, 54.4]}, "PBEsol": {"bulk": 48.6, "film": [103.0, 85.7, 76.5, 70.9, 64.3, 59.2, 55.4, 53.6, 51.8, 50.4], "line": [162.0, 124.0, 105.0, 93.1, 79.7, 69.7, 62.2, 58.5, 55.0, 52.3]}, "RPBE": {"bulk": 54.4, "film": [112.0, 93.4, 83.7, 77.7, 70.7, 65.5, 61.5, 59.6, 57.8, 56.4], "line": [173.0, 133.0, 113.0, 101.0, 86.7, 76.4, 68.6, 64.8, 61.1, 58.4]}}, "least_and_most_of_the_orientations_tried_in_r²SCAN_uohm_cm": {"film": {"5 nm": [37.0, 87.1], "10 nm": [33.7, 73.2], "20 nm": [31.9, 66.5]}, "line": {"5 nm": [43.0, 111.0], "10 nm": [36.8, 85.0], "20 nm": [33.5, 72.2]}}, "by_top_face_in_r²SCAN_uohm_cm": {"(0001), with the current along [11-20]": {"film": {"5 nm": 86.0, "10 nm": 72.9, "20 nm": 66.4}, "line": {"5 nm": 111.0, "10 nm": 84.9, "20 nm": 72.2}}, "(0001), with the current at right angles to [11-20]": {"film": {"5 nm": 86.0, "10 nm": 72.9, "20 nm": 66.4}, "line": {"5 nm": 111.0, "10 nm": 84.4, "20 nm": 71.9}}, "(10-10), with the current along [0001]": {"film": {"5 nm": 37.1, "10 nm": 33.7, "20 nm": 32.0}, "line": {"5 nm": 43.0, "10 nm": 36.8, "20 nm": 33.5}}, "(10-10), with the current at right angles to [0001]": {"film": {"5 nm": 87.0, "10 nm": 73.2, "20 nm": 66.5}, "line": {"5 nm": 111.0, "10 nm": 84.9, "20 nm": 72.2}}, "(11-20), with the current along [0001]": {"film": {"5 nm": 37.0, "10 nm": 33.7, "20 nm": 31.9}, "line": {"5 nm": 43.0, "10 nm": 36.8, "20 nm": 33.5}}, "(11-20), with the current at right angles to [0001]": {"film": {"5 nm": 84.0, "10 nm": 72.1, "20 nm": 66.1}, "line": {"5 nm": 111.0, "10 nm": 84.4, "20 nm": 71.9}}, "(10-11), with the current along [-12-10]": {"film": {"5 nm": 85.6, "10 nm": 72.7, "20 nm": 66.4}, "line": {"5 nm": 111.0, "10 nm": 84.8, "20 nm": 72.0}}, "(10-11), with the current at right angles to [-12-10]": {"film": {"5 nm": 76.1, "10 nm": 62.2, "20 nm": 55.2}, "line": {"5 nm": 95.2, "10 nm": 71.0, "20 nm": 59.3}}}, "mean_resistivity_of_a_10_nm_line": {"range_across_methods_as_percent_of_their_mean": 9.1, "over_copper's_in_the_same_functional": {"r²SCAN": 8.9, "PBEsol": 8.69, "RPBE": 8.8}}, "mean_resistivity_of_a_5_nm_line": {"range_across_methods_as_percent_of_their_mean": 7.9, "over_copper's_in_the_same_functional": {"r²SCAN": 6.64, "PBEsol": 6.48, "RPBE": 6.53}}, "run_times": ["r²SCAN relaxation of the crystal, with a search for lower electronic states, in the DFT code (16 atoms): 164 s on 16 vCPUs (AMD EPYC).", "PBEsol relaxation of the crystal, with a search for lower electronic states, in the DFT code (16 atoms): 65 s on 32 vCPUs (AMD EPYC).", "RPBE relaxation of the crystal, with a search for lower electronic states, in the DFT code (16 atoms): 90 s on 32 vCPUs (AMD EPYC).", "r²SCAN phonons and phonon-limited resistivity, in the DFT code (16 atoms): 2,446 s on 32 vCPUs (AMD EPYC).", "PBEsol phonons and phonon-limited resistivity, in the DFT code (16 atoms): 1,545 s on 32 vCPUs (AMD EPYC).", "RPBE phonons and phonon-limited resistivity, in the DFT code (16 atoms): 1,871 s on 32 vCPUs (AMD EPYC)."]}